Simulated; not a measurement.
{"formula": "Ta2CSe2", "space_group": "P-3m1", "property": "plasma frequency and Fermi velocity", "method": {"name": "r²SCAN+rVV10", "program": "The DFT code and BoltzTraP2 26.3.1", "known_error": "In our tests on 28 metals, its plasma frequencies missed the measured ones by 13% in the median and were mostly too high, most of all in the magnets Fe and FeSn, at 1.7 and 2.6 times the measured."}, "notes": ["BoltzTraP2 interpolated the bands from 1791 irreducible k-points. The sums over the Fermi surface are at 300 K, without spin–orbit coupling. The plasma frequency is Drude's, unscreened. All electrons are taken to have one mean free path λ, which isn't calculated. Correlations that make electrons heavier are left out."], "values": {"plasma_frequency_eV": 3.26, "rms_fermi_velocity_1e5_m_per_s": 6.63, "resistivity_times_mean_free_path_1e-16_ohm_m2": 31.9, "lowest_plasma_frequency_eV": 0.71, "highest_plasma_frequency_eV": 3.97, "resistivity_times_mean_free_path_along_best_axis_1e-16_ohm_m2": 21.7, "resistivity_times_mean_free_path_along_worst_axis_1e-16_ohm_m2": 554}, "structure": {"cell": {"a": 3.32, "c": 9.048}, "sites": [["Ta", "2d", "1/3", "2/3", 0.1269], ["C", "1a", 0, 0, 0], ["Se", "2d", "1/3", "2/3", 0.6772]], "relaxed_in": "r²SCAN+rVV10", "starting_structure": "a calculated one from the Open Quantum Materials Database"}, "ground_state": {"method": "r²SCAN+rVV10", "program": "dft", "energy_above_hull_meV_per_atom": 0, "magnetic_order": "none"}, "notes_on_the_results": {"notes": ["The plasma frequency is 3.97 eV in the ab plane and 0.71 along c, with a root mean square of 3.26. On their own k-mesh, these sums have 0.16 states per eV and atom at the Fermi level.", "The resistivity times λ is 21.7 × 10⁻¹⁶ Ω m² in the ab plane and 554 along c, with a harmonic mean of 31.9."]}, "run_times": {"this_property": ["r²SCAN+rVV10 single point with band energies (5 atoms, 576 k-points, bands at 99 k-points): 10 s on 4 vCPUs (AMD EPYC).", "r²SCAN+rVV10 single point with band energies, 6 runs (5 atoms, 576 k-points): from 7 s (bands at 320 k-points) to 16 s (bands at 1,791 k-points) on 16 vCPUs, summing to 58 s.", "BoltzTraP2, band interpolation and Boltzmann transport, 4 runs (5 atoms, 3 bands): from 5 s (303 irreducible k-points) to 18 s (1,791 irreducible k-points) on 4 vCPUs (AMD EPYC), summing to 35 s.", "Together these used 18 vCPU-minutes."]}}